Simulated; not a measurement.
{"material": "amorphous Si₉₁C₉ at 2.411 g/cm³", "nominal_atomic_percent": {"C": 9.0, "Si": 91.0}, "how_its_cells_were_made": "Learned potentials (NEPs) cooled 6 melts of about 100 atoms (starting temperature 2900 to 3300 K) at 6.2 to 430 K/ps, at the stated density. Of several coolings of each, the amorphous one of lowest energy was annealed by the learned potential PET-MAD. The amorphous ones were 2 from NEP89 and 4 from the NEP fitted to PBEsol. VASP, in r²SCAN+rVV10 without spin, then relaxed each glass's atoms at 0 K. Springs hindered gas molecules from forming while it was hot. The density is an input. So fast a quench leaves far more dangling bonds than a real film has, and the composition may really crystallise or unmix.", "cell": "Number 3 of 6. One cell's values scatter about the glass's.", "atoms_in_the_cell": {"C": 9, "Si": 91}, "structure": {"method": "A learned potential's quench, last relaxed in r²SCAN+rVV10 by our DFT code.", "cubic_cell_side_angstrom": 12.242, "positions_angstrom": {"C": [[11.13, 7.29, 9.98], [12.2, 3.78, 1.23], [11.61, 6.84, 0.71], [11.15, 9.73, 12.12], [10.18, 4.74, 11.32], [1.57, 8.27, 11.0], [11.75, 4.56, 8.36], [2.31, 6.32, 0.88], [0.99, 5.2, 10.98]], "Si": [[4.42, 6.67, 10.05], [0.63, 5.48, 0.6], [6.13, 7.46, 3.03], [6.96, 5.3, 2.82], [0.2, 10.76, 8.91], [2.57, 4.77, 6.36], [12.07, 3.89, 4.78], [4.56, 2.63, 3.7], [1.78, 2.53, 6.89], [1.44, 10.02, 4.86], [8.36, 7.81, 12.11], [7.85, 11.41, 1.11], [12.0, 8.08, 11.54], [10.53, 10.4, 10.43], [5.01, 8.62, 11.19], [2.31, 6.53, 11.22], [1.51, 5.51, 4.41], [7.61, 12.09, 3.55], [9.32, 5.4, 2.69], [11.5, 5.41, 10.08], [11.02, 3.76, 2.74], [6.46, 9.74, 9.62], [11.36, 7.82, 2.3], [2.6, 3.75, 3.18], [6.04, 4.84, 10.95], [9.37, 0.25, 10.35], [7.11, 11.99, 9.88], [8.49, 3.97, 10.78], [1.54, 8.84, 9.18], [4.48, 3.16, 10.29], [5.73, 2.36, 1.67], [2.45, 0.65, 1.56], [7.92, 1.54, 1.68], [12.02, 7.66, 8.31], [9.93, 1.74, 2.82], [6.89, 8.16, 5.12], [11.91, 7.02, 5.98], [10.27, 7.06, 4.16], [11.91, 10.53, 6.54], [9.0, 8.98, 4.72], [4.14, 0.71, 4.92], [5.99, 4.16, 4.65], [3.76, 1.38, 7.18], [2.12, 0.06, 3.94], [3.58, 5.44, 1.96], [1.85, 11.4, 12.15], [9.0, 1.2, 4.92], [6.69, 12.18, 7.54], [9.47, 8.24, 10.03], [4.81, 10.18, 8.03], [5.22, 9.66, 5.77], [0.89, 5.7, 7.69], [2.86, 9.31, 11.97], [8.04, 8.48, 8.25], [9.89, 6.06, 0.45], [1.51, 0.05, 10.03], [8.69, 3.27, 8.61], [9.07, 1.95, 11.93], [5.61, 4.64, 1.01], [3.22, 8.45, 5.54], [6.26, 8.52, 0.93], [11.33, 0.15, 5.14], [0.53, 2.13, 10.51], [11.1, 3.18, 12.02], [9.8, 9.14, 1.08], [3.87, 7.28, 3.51], [2.15, 3.6, 11.18], [12.19, 2.73, 8.38], [4.67, 0.49, 0.72], [1.67, 2.89, 1.24], [11.08, 11.94, 2.77], [3.67, 12.12, 8.95], [8.63, 4.82, 6.85], [9.61, 9.85, 6.78], [5.06, 0.82, 10.63], [4.99, 5.15, 6.61], [7.04, 6.63, 6.93], [9.25, 10.49, 2.94], [10.15, 1.41, 8.38], [10.93, 4.93, 6.67], [2.59, 8.03, 1.71], [4.92, 3.24, 7.99], [6.9, 2.2, 7.72], [7.71, 3.03, 5.68], [8.96, 12.11, 6.96], [3.52, 8.15, 8.08], [0.75, 1.76, 4.98], [5.54, 11.25, 4.1], [0.01, 10.72, 1.06], [5.66, 10.78, 1.73], [0.86, 9.23, 2.7]]}}, "density": {"method": "It's an input.", "g_per_cm3": 2.41}, "pressure": {"method": "The static pressure at that density, in r²SCAN+rVV10 by our DFT code.", "known_error": "It was within 1.5 GPa of VASP's in 19 films. It depends on the quench, and isn't a prediction of a deposited film's stress.", "gpa": -0.7}, "thermal_conductivity": {"method": "Calculated by the harmonic theory of Allen and Feldman, in r²SCAN+rVV10 without spin, by our plane-wave PAW DFT code. That relaxed the cell's atoms again at its volume, to 0.003 eV/Å, and found its force constants by perturbation theory, at 500 eV and the k-point (¼, ¼, ¼). They were interpolated to 4×4×4 wavevectors. The long-ranged forces of the Born charges are left out in this cell, where the filled and empty levels at that k-point, which may be a defect's, lie within 0.5 eV, and the levels there are smeared by 0.05 eV. A mode's diffusivity sums its couplings to the others by the heat flux, and we gave that sum's delta function a Gaussian's standard deviation of 1.1 meV, which is four spacings of the lower half of the modes. The modes have Bose–Einstein statistics, and the structure is frozen at every temperature. Anharmonicity, the long free paths of sound waves, any electrons' heat and a film's interfaces are left out.", "known_error": "It failed its check, and can read far too low. For 17 films of silicon nitride, silicon and carbon at room temperature, it gave a median 0.7 of the measured value, and 0.4 to 1.0 for eight in ten. It told them apart no better than one constant does. Hydrogenated silicon came out at a third of the measured value, and a bulk diamond-like carbon at under a tenth. Three carbon films read 0.8 to 1.5 at room temperature, and 0.4 to 0.9 at 100 K.", "cautions": ["Some of these results are doubtful; see the notes after them."], "at_300_k_w_per_m_k": 0.689, "along_x_y_and_z_at_300_k_w_per_m_k": [0.687, 0.664, 0.715], "by_temperature_w_per_m_k": {"100 K": 0.403, "150 K": 0.537, "200 K": 0.614, "250 K": 0.66, "300 K": 0.689, "400 K": 0.72, "500 K": 0.736, "600 K": 0.745}, "notes_on_the_results": {"cautions": ["In this cell, halving or doubling the Gaussian changes the value at 100 K by 13%."]}}, "run_times": ["r²SCAN+rVV10 relaxation, perturbation theory and Allen–Feldman sums in our DFT code (100 atoms): 594 s on 16 vCPUs (AMD EPYC)."]}